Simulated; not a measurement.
{"material": "amorphous Be₀.₉Mg₀.₁O₁ on 4H-SiC", "family": "amorphous insulators on GaN and silicon carbide", "design": {"channel": "4H-SiC", "host": "Be", "guest": "Mg", "share": 0.1, "nitrogen": 0}, "what": "one periodic stack of amorphous Be₀.₉Mg₀.₁O₁ and 4H-SiC(0001), with two interfaces", "formula": "Be63Mg7C120H24O82Si120", "method": "Quenched from the melt with the learned potential PET-MAD, and partly relaxed in r²SCAN with the channel's inner planes held. The barriers use this stack's line-up, HSE06 edges for the channel, and dielectric-dependent PBE0 edges for the vibrating glass. The channel is two mirrored halves, whose backs are capped with hydrogen and face each other across a gap.", "check_against_measurements": {"summary": "Barriers for holes were compared with 18 photoemission values from three groups, mostly of simple oxides on GaN. A change of insulator within one group's values was 0.63 eV off, against 1.03 eV for predicting no change, but among the metal oxides alone it was hardly better than predicting no change. Barriers for electrons failed the same check (1.6 eV off, no better than no change), and oxynitrides, the interface's own dipole and the other properties are unchecked.", "properties": {"barrier for holes": {"bar": "missed, with an error in a change of 0.63 eV, where 0.5 was allowed and predicting no change gives 1.03", "least_change_taken_as_resolved": "0.65 eV"}}, "failed": {"barrier for electrons": "an error in a change of 1.63 eV, against a bar of 0.50 and 1.60 for predicting no change"}}, "known_limit": "Against 12 measured cases on GaN and SiC, ten of this method's conduction edges were within about 0.8 eV, as often high as low. MgO's was about 3 eV too low, and that of an oxide of Al and Ti 1.5 eV too high. So a change in the barrier for electrons between insulators was no better than predicting none.", "caveats": ["By our own rule, a cell is partly crystallised if its cations' strongest Bragg peak is over half a perfect crystal's. Glassy ones have 0.15 to 0.4 of it, and some lie between.", "The hybrid's gaps of these glasses can miss those of real films by about 2 eV either way. Silica's is 9.9 eV against a measured 8.9 (Afanas'ev and Stesmans, 2000), and MgO's barriers on GaN are 2.3 eV for holes and 0.1 for electrons, against a measured 1.2 and 2.8 (Supardan and colleagues, 2019)."], "quench_ps": 13.8, "partly_crystallised": false, "strongest_bragg_peak_of_the_cations": 0.207, "barriers_ev": {"electrons": 1.848, "holes": 2.928}, "r2scan_gap_at_one_k_point_ev": 2.965, "largest_force_left_ev_angstrom": 0.06, "structure_from_learned_potential": {"lattice_angstrom": [[9.228, 5.328, 0.0], [-9.228, 5.328, 0.0], [0.0, 0.0, 44.111]], "sites_fractional": [["Si", 0.0008, 0.5012, 0.6201], ["Si", 0.1671, 0.8381, 0.623], ["Si", 0.0004, 0.0086, 0.6229], ["Si", 0.1656, 0.3351, 0.6209], ["Si", 0.332, 0.6631, 0.6219], ["Si", 0.3371, 0.1723, 0.6227], ["Si", 0.4996, 0.4992, 0.6208], ["Si", 0.6643, 0.8323, 0.6214], ["Si", 0.5019, 0.9988, 0.6206], ["Si", 0.6725, 0.337, 0.6204], ["Si", 0.8381, 0.6696, 0.6214], ["Si", 0.8353, 0.1716, 0.6209], ["C", 0.1679, 0.6705, 0.608], ["C", 0.335, 0.003, 0.6085], ["C", 0.169, 0.1695, 0.6079], ["C", 0.3328, 0.499, 0.6065], ["C", 0.4982, 0.8307, 0.6068], ["C", 0.5031, 0.3341, 0.6071], ["C", 0.6693, 0.6682, 0.6077], ["C", 0.8322, 0.0019, 0.6079], ["C", 0.6678, 0.1674, 0.6069], ["C", 0.8366, 0.5042, 0.6062], ["C", 0.0019, 0.8403, 0.6082], ["C", 0.0006, 0.3348, 0.6057], ["Si", 0.167, 0.6676, 0.5647], ["Si", 0.3333, 0.0005, 0.5648], ["Si", 0.1671, 0.167, 0.5646], ["Si", 0.3329, 0.4997, 0.5641], ["Si", 0.4993, 0.8324, 0.5642], ["Si", 0.5002, 0.3331, 0.5643], ["Si", 0.6672, 0.667, 0.5645], ["Si", 0.8332, 0.0003, 0.5645], ["Si", 0.667, 0.1667, 0.5641], ["Si", 0.8339, 0.5009, 0.5638], ["Si", 0.0004, 0.835, 0.5648], ["Si", 0.0001, 0.3335, 0.5636], ["C", 0.1667, 0.5, 0.55], ["C", 0.3333, 0.8333, 0.55], ["C", 0.1667, 1.0, 0.55], ["C", 0.3333, 0.3333, 0.55], ["C", 0.5, 0.6667, 0.55], ["C", 0.5, 0.1667, 0.55], ["C", 0.6667, 0.5, 0.55], ["C", 0.8333, 0.8333, 0.55], ["C", 0.6667, 1.0, 0.55], ["C", 0.8333, 0.3333, 0.55], ["C", 0.0, 0.6667, 0.55], ["C", 0.0, 0.1667, 0.55], ["Si", 0.1667, 0.5, 0.5071], ["Si", 0.3333, 0.8333, 0.5071], ["Si", 0.1667, 1.0, 0.5071], ["Si", 0.3333, 0.3333, 0.5071], ["Si", 0.5, 0.6667, 0.5071], ["Si", 0.5, 0.1667, 0.5071], ["Si", 0.6667, 0.5, 0.5071], ["Si", 0.8333, 0.8333, 0.5071], ["Si", 0.6667, 1.0, 0.5071], ["Si", 0.8333, 0.3333, 0.5071], ["Si", 0.0, 0.6667, 0.5071], ["Si", 0.0, 0.1667, 0.5071], ["C", 0.1667, 0.6667, 0.4928], ["C", 0.3333, 0.0, 0.4928], ["C", 0.1667, 0.1667, 0.4928], ["C", 0.3333, 0.5, 0.4928], ["C", 0.5, 0.8333, 0.4928], ["C", 0.5, 0.3333, 0.4928], ["C", 0.6667, 0.6667, 0.4928], ["C", 0.8333, 0.0, 0.4928], ["C", 0.6667, 0.1667, 0.4928], ["C", 0.8333, 0.5, 0.4928], ["C", 0.0, 0.8333, 0.4928], ["C", 0.0, 0.3333, 0.4928], ["Si", 0.1667, 0.6667, 0.45], ["Si", 0.3333, 0.0, 0.45], ["Si", 0.1667, 0.1667, 0.45], ["Si", 0.3333, 0.5, 0.45], ["Si", 0.5, 0.8333, 0.45], ["Si", 0.5, 0.3333, 0.45], ["Si", 0.6667, 0.6667, 0.45], ["Si", 0.8333, 0.0, 0.45], ["Si", 0.6667, 0.1667, 0.45], ["Si", 0.8333, 0.5, 0.45], ["Si", 0.0, 0.8333, 0.45], ["Si", 0.0, 0.3333, 0.45], ["C", 1.0, 0.5, 0.4359], ["C", 0.1667, 0.8333, 0.4359], ["C", 0.0, 0.0, 0.4359], ["C", 0.1667, 0.3333, 0.4359], ["C", 0.3333, 0.6667, 0.4359], ["C", 0.3333, 0.1667, 0.4359], ["C", 0.5, 0.5, 0.4359], ["C", 0.6667, 0.8333, 0.4359], ["C", 0.5, 1.0, 0.4359], ["C", 0.6667, 0.3333, 0.4359], ["C", 0.8333, 0.6667, 0.4359], ["C", 0.8333, 0.1667, 0.4359], ["Si", 1.0, 0.5, 0.3929], ["Si", 0.1667, 0.8333, 0.3929], ["Si", 0.0, 0.0, 0.3929], ["Si", 0.1667, 0.3333, 0.3929], ["Si", 0.3333, 0.6667, 0.3929], ["Si", 0.3333, 0.1667, 0.3929], ["Si", 0.5, 0.5, 0.3929], ["Si", 0.6667, 0.8333, 0.3929], ["Si", 0.5, 1.0, 0.3929], ["Si", 0.6667, 0.3333, 0.3929], ["Si", 0.8333, 0.6667, 0.3929], ["Si", 0.8333, 0.1667, 0.3929], ["C", 0.1667, 0.6667, 0.3786], ["C", 0.3333, 0.0, 0.3786], ["C", 0.1667, 0.1667, 0.3786], ["C", 0.3333, 0.5, 0.3786], ["C", 0.5, 0.8333, 0.3786], ["C", 0.5, 0.3333, 0.3786], ["C", 0.6667, 0.6667, 0.3786], ["C", 0.8333, 0.0, 0.3786], ["C", 0.6667, 0.1667, 0.3786], ["C", 0.8333, 0.5, 0.3786], ["C", 0.0, 0.8333, 0.3786], ["C", 0.0, 0.3333, 0.3786], ["H", 0.1667, 0.6667, 0.3544], ["H", 0.3333, 0.0, 0.3544], ["H", 0.1667, 0.1667, 0.3544], ["H", 0.3333, 0.5, 0.3544], ["H", 0.5, 0.8333, 0.3544], ["H", 0.5, 0.3333, 0.3544], ["H", 0.6667, 0.6667, 0.3544], ["H", 0.8333, 0.0, 0.3544], ["H", 0.6667, 0.1667, 0.3544], ["H", 0.8333, 0.5, 0.3544], ["H", 0.0, 0.8333, 0.3544], ["H", 0.0, 0.3333, 0.3544], ["Si", 0.0023, 0.4996, 0.0022], ["Si", 0.1673, 0.8341, 0.0012], ["Si", 0.9966, 0.9968, 0.9974], ["Si", 0.1529, 0.3202, 0.9972], ["Si", 0.3299, 0.6699, 0.998], ["Si", 0.3301, 0.1604, 0.9985], ["Si", 0.505, 0.5012, 0.9982], ["Si", 0.6639, 0.8323, 0.0001], ["Si", 0.5027, 0.0032, 0.0008], ["Si", 0.6621, 0.3323, 0.0008], ["Si", 0.835, 0.6701, 0.0005], ["Si", 0.8294, 0.1733, 0.0015], ["C", 0.1663, 0.6678, 0.0153], ["C", 0.334, 0.9994, 0.0148], ["C", 0.1636, 0.1622, 0.0125], ["C", 0.3297, 0.497, 0.0094], ["C", 0.4976, 0.8326, 0.0138], ["C", 0.495, 0.3319, 0.0135], ["C", 0.6661, 0.6667, 0.0148], ["C", 0.8322, 0.0024, 0.0126], ["C", 0.6636, 0.1686, 0.0161], ["C", 0.8323, 0.5002, 0.0135], ["C", 0.0003, 0.8353, 0.0141], ["C", 0.9995, 0.3327, 0.0158], ["Si", 0.1671, 0.6671, 0.0575], ["Si", 0.3336, 0.0002, 0.0572], ["Si", 0.1659, 0.1658, 0.0561], ["Si", 0.3324, 0.4992, 0.0554], ["Si", 0.4992, 0.8329, 0.0568], ["Si", 0.4986, 0.333, 0.0567], ["Si", 0.6662, 0.6664, 0.0572], ["Si", 0.8336, 0.0005, 0.0564], ["Si", 0.666, 0.167, 0.0579], ["Si", 0.833, 0.5, 0.057], ["Si", 0.0001, 0.8343, 0.057], ["Si", 0.0004, 0.3331, 0.0576], ["C", 0.1667, 0.5, 0.0712], ["C", 0.3333, 0.8333, 0.0712], ["C", 0.1667, 1.0, 0.0712], ["C", 0.3333, 0.3333, 0.0712], ["C", 0.5, 0.6667, 0.0712], ["C", 0.5, 0.1667, 0.0712], ["C", 0.6667, 0.5, 0.0712], ["C", 0.8333, 0.8333, 0.0712], ["C", 0.6667, 1.0, 0.0712], ["C", 0.8333, 0.3333, 0.0712], ["C", 0.0, 0.6667, 0.0712], ["C", 0.0, 0.1667, 0.0712], ["Si", 0.1667, 0.5, 0.1142], ["Si", 0.3333, 0.8333, 0.1142], ["Si", 0.1667, 1.0, 0.1142], ["Si", 0.3333, 0.3333, 0.1142], ["Si", 0.5, 0.6667, 0.1142], ["Si", 0.5, 0.1667, 0.1142], ["Si", 0.6667, 0.5, 0.1142], ["Si", 0.8333, 0.8333, 0.1142], ["Si", 0.6667, 1.0, 0.1142], ["Si", 0.8333, 0.3333, 0.1142], ["Si", 0.0, 0.6667, 0.1142], ["Si", 0.0, 0.1667, 0.1142], ["C", 0.1667, 0.6667, 0.1285], ["C", 0.3333, 0.0, 0.1285], ["C", 0.1667, 0.1667, 0.1285], ["C", 0.3333, 0.5, 0.1285], ["C", 0.5, 0.8333, 0.1285], ["C", 0.5, 0.3333, 0.1285], ["C", 0.6667, 0.6667, 0.1285], ["C", 0.8333, 0.0, 0.1285], ["C", 0.6667, 0.1667, 0.1285], ["C", 0.8333, 0.5, 0.1285], ["C", 0.0, 0.8333, 0.1285], ["C", 0.0, 0.3333, 0.1285], ["Si", 0.1667, 0.6667, 0.1713], ["Si", 0.3333, 0.0, 0.1713], ["Si", 0.1667, 0.1667, 0.1713], ["Si", 0.3333, 0.5, 0.1713], ["Si", 0.5, 0.8333, 0.1713], ["Si", 0.5, 0.3333, 0.1713], ["Si", 0.6667, 0.6667, 0.1713], ["Si", 0.8333, 0.0, 0.1713], ["Si", 0.6667, 0.1667, 0.1713], ["Si", 0.8333, 0.5, 0.1713], ["Si", 0.0, 0.8333, 0.1713], ["Si", 0.0, 0.3333, 0.1713], ["C", 1.0, 0.5, 0.1854], ["C", 0.1667, 0.8333, 0.1854], ["C", 0.0, 0.0, 0.1854], ["C", 0.1667, 0.3333, 0.1854], ["C", 0.3333, 0.6667, 0.1854], ["C", 0.3333, 0.1667, 0.1854], ["C", 0.5, 0.5, 0.1854], ["C", 0.6667, 0.8333, 0.1854], ["C", 0.5, 1.0, 0.1854], ["C", 0.6667, 0.3333, 0.1854], ["C", 0.8333, 0.6667, 0.1854], ["C", 0.8333, 0.1667, 0.1854], ["Si", 1.0, 0.5, 0.2283], ["Si", 0.1667, 0.8333, 0.2283], ["Si", 0.0, 0.0, 0.2283], ["Si", 0.1667, 0.3333, 0.2283], ["Si", 0.3333, 0.6667, 0.2283], ["Si", 0.3333, 0.1667, 0.2283], ["Si", 0.5, 0.5, 0.2283], ["Si", 0.6667, 0.8333, 0.2283], ["Si", 0.5, 1.0, 0.2283], ["Si", 0.6667, 0.3333, 0.2283], ["Si", 0.8333, 0.6667, 0.2283], ["Si", 0.8333, 0.1667, 0.2283], ["C", 0.1667, 0.6667, 0.2426], ["C", 0.3333, 0.0, 0.2426], ["C", 0.1667, 0.1667, 0.2426], ["C", 0.3333, 0.5, 0.2426], ["C", 0.5, 0.8333, 0.2426], ["C", 0.5, 0.3333, 0.2426], ["C", 0.6667, 0.6667, 0.2426], ["C", 0.8333, 0.0, 0.2426], ["C", 0.6667, 0.1667, 0.2426], ["C", 0.8333, 0.5, 0.2426], ["C", 0.0, 0.8333, 0.2426], ["C", 0.0, 0.3333, 0.2426], ["H", 0.1667, 0.6667, 0.2669], ["H", 0.3333, 0.0, 0.2669], ["H", 0.1667, 0.1667, 0.2669], ["H", 0.3333, 0.5, 0.2669], ["H", 0.5, 0.8333, 0.2669], ["H", 0.5, 0.3333, 0.2669], ["H", 0.6667, 0.6667, 0.2669], ["H", 0.8333, 0.0, 0.2669], ["H", 0.6667, 0.1667, 0.2669], ["H", 0.8333, 0.5, 0.2669], ["H", 0.0, 0.8333, 0.2669], ["H", 0.0, 0.3333, 0.2669], ["Be", 0.0636, 0.9769, 0.8862], ["Be", 0.182, 0.0426, 0.7412], ["O", 0.9835, 0.1875, 0.7107], ["O", 0.159, 0.5006, 0.7996], ["O", 0.8343, 0.6881, 0.9635], ["O", 0.54, 0.4167, 0.8489], ["O", 0.3948, 0.3388, 0.7136], ["Be", 0.3362, 0.0307, 0.8834], ["Be", 0.6024, 0.9349, 0.6743], ["Be", 0.6782, 0.2611, 0.726], ["O", 0.8697, 0.0172, 0.8082], ["O", 0.5502, 0.8168, 0.91], ["Be", 0.4289, 0.81, 0.7183], ["O", 0.0945, 0.2772, 0.9615], ["O", 0.1776, 0.0757, 0.7062], ["Be", 0.1635, 0.7615, 0.7334], ["Be", 0.3778, 0.0835, 0.7918], ["O", 0.3506, 0.1201, 0.753], ["O", 0.9885, 0.6613, 0.8489], ["Be", 0.0813, 0.4428, 0.8315], ["Be", 0.0745, 0.2193, 0.7416], ["Be", 0.9064, 0.5338, 0.8224], ["O", 0.0741, 0.1244, 0.9018], ["O", 0.9862, 0.244, 0.7706], ["O", 0.3131, 0.6888, 0.9612], ["Be", 0.8703, 0.2328, 0.7219], ["Be", 0.983, 0.335, 0.9513], ["O", 0.9525, 0.8311, 0.8066], ["O", 0.8505, 0.3609, 0.7067], ["O", 0.1929, 0.987, 0.8669], ["O", 0.1068, 0.8676, 0.7509], ["Be", 0.3846, 0.3721, 0.8353], ["Be", 0.481, 0.8769, 0.7928], ["Be", 0.8884, 0.3387, 0.8649], ["O", 0.166, 0.4532, 0.8592], ["O", 0.024, 0.6729, 0.7096], ["O", 0.9098, 0.3788, 0.8298], ["O", 0.4251, 0.9683, 0.7792], ["Be", 0.3335, 0.5756, 0.8018], ["O", 0.5291, 0.1912, 0.7062], ["Be", 0.0164, 0.7528, 0.6797], ["O", 0.5852, 0.9117, 0.708], ["Be", 0.9956, 0.1947, 0.6742], ["O", 0.848, 0.1917, 0.6587], ["O", 0.2528, 0.2331, 0.845], ["Be", 0.6647, 0.1816, 0.9506], ["Be", 0.3866, 0.4348, 0.7399], ["O", 0.301, 0.9387, 0.9145], ["O", 0.5075, 0.988, 0.6577], ["O", 0.6309, 0.3723, 0.745], ["Mg", 0.3691, 0.0172, 0.6843], ["O", 0.1743, 0.6378, 0.7508], ["O", 0.6987, 0.3473, 0.6571], ["Be", 0.087, 0.9402, 0.7838], ["Be", 0.0434, 0.7679, 0.8225], ["O", 0.4838, 0.1564, 0.8716], ["O", 0.4903, 0.2246, 0.8094], ["Be", 0.4774, 0.6914, 0.8886], ["Be", 0.9744, 0.1031, 0.7826], ["O", 0.6568, 0.8118, 0.9635], ["O", 0.0267, 0.4988, 0.9654], ["O", 0.1613, 0.8472, 0.6604], ["Be", 0.6836, 0.5944, 0.8376], ["Be", 0.5668, 0.7939, 0.8355], ["O", 0.7454, 0.6234, 0.8726], ["O", 0.8592, 0.6767, 0.6586], ["O", 0.0142, 0.644, 0.7962], ["O", 0.4369, 0.7206, 0.8564], ["Be", 0.126, 0.3816, 0.7754], ["Mg", 0.5714, 0.3914, 0.6841], ["O", 0.7272, 0.1468, 0.7391], ["Be", 0.2726, 0.9883, 0.947], ["O", 0.6701, 0.1831, 0.9155], ["O", 0.0789, 0.0791, 0.7626], ["Be", 0.2201, 0.079, 0.8379], ["Be", 0.5775, 0.3954, 0.9438], ["Be", 0.8694, 0.6709, 0.7876], ["O", 0.3231, 0.1355, 0.9618], ["Be", 0.5201, 0.6961, 0.7588], ["O", 0.3287, 0.8786, 0.7207], ["O", 0.1449, 0.3346, 0.6585], ["O", 0.8522, 0.1753, 0.8697], ["O", 0.6461, 0.32, 0.9635], ["Be", 0.0015, 0.515, 0.7059], ["Mg", 0.2005, 0.3142, 0.8825], ["O", 0.8651, 0.4471, 0.884], ["O", 0.4975, 0.4931, 0.657], ["O", 0.5259, 0.0231, 0.9639], ["O", 0.7626, 0.7724, 0.9205], ["Be", 0.551, 0.4742, 0.884], ["Mg", 0.5938, 0.4066, 0.7867], ["Be", 0.1523, 0.6441, 0.9498], ["Be", 0.6718, 0.5579, 0.739], ["O", 0.9979, 0.4835, 0.6573], ["O", 0.1099, 0.6447, 0.9159], ["Mg", 0.5027, 0.6396, 0.6851], ["Be", 0.8319, 0.7768, 0.889], ["O", 0.5272, 0.5405, 0.7587], ["O", 0.3814, 0.4991, 0.8225], ["Mg", 0.4334, 0.8648, 0.9339], ["Be", 0.4706, 0.2509, 0.7321], ["Be", 0.8371, 0.3409, 0.6705], ["Be", 0.6992, 0.8797, 0.9266], ["O", 0.9305, 0.8352, 0.7021], ["Be", 0.6828, 0.6808, 0.9507], ["O", 0.4196, 0.5164, 0.886], ["Be", 0.5889, 0.2473, 0.8988], ["O", 0.6081, 0.9384, 0.8168], ["O", 0.0084, 0.8341, 0.9088], ["O", 0.1363, 0.4976, 0.704], ["O", 0.8317, 0.046, 0.9196], ["O", 0.6607, 0.5961, 0.7041], ["O", 0.8218, 0.2104, 0.9656], ["O", 0.2278, 0.3965, 0.7491], ["O", 0.988, 0.9818, 0.9594], ["O", 0.5499, 0.5134, 0.961], ["O", 0.2175, 0.0028, 0.8072], ["Be", 0.7925, 0.7077, 0.6876], ["Be", 0.9925, 0.4856, 0.9067], ["Be", 0.8684, 0.5825, 0.8718], ["Be", 0.9542, 0.76, 0.7329], ["O", 0.9002, 0.9237, 0.867], ["Be", 0.8617, 0.8821, 0.8296], ["Be", 0.1198, 0.6083, 0.7819], ["O", 0.972, 0.3376, 0.9166], ["Be", 0.3783, 0.9883, 0.7484], ["O", 0.7603, 0.5446, 0.8117], ["Be", 0.7096, 0.8939, 0.7958], ["Be", 0.9997, 0.107, 0.9355], ["Be", 0.2916, 0.2167, 0.6912], ["Be", 0.0283, 0.9902, 0.6911], ["Be", 0.9068, 0.0641, 0.886], ["Be", 0.9172, 0.8241, 0.9396], ["O", 0.4106, 0.6578, 0.7251], ["Mg", 0.7858, 0.1319, 0.8268], ["Be", 0.671, 0.9826, 0.7378], ["O", 0.6626, 0.8681, 0.7614], ["O", 0.1742, 0.8353, 0.9638], ["O", 0.4262, 0.7139, 0.7858], ["Be", 0.8169, 0.1863, 0.908], ["O", 0.6884, 0.7552, 0.826], ["O", 0.3195, 0.6345, 0.6588], ["O", 0.5676, 0.3774, 0.9096], ["Be", 0.2371, 0.5549, 0.7314], ["Be", 0.1651, 0.4941, 0.6707], ["O", 0.6487, 0.8299, 0.6588], ["Be", 0.5062, 0.2542, 0.8435], ["O", 0.8244, 0.6637, 0.7541], ["Be", 0.134, 0.7978, 0.91], ["Be", 0.3416, 0.5497, 0.8548], ["O", 0.3461, 0.181, 0.6602], ["O", 0.9989, 0.0427, 0.66]]}, "structure_after_r2scan": {"lattice_angstrom": [[9.228, 5.328, 0.0], [-9.228, 5.328, 0.0], [0.0, 0.0, 44.111]], "sites_fractional": [["Si", 0.001, 0.5004, 0.6203], ["Si", 0.1675, 0.8374, 0.6229], ["Si", 0.0007, 0.0073, 0.6227], ["Si", 0.1662, 0.3343, 0.6208], ["Si", 0.3327, 0.6626, 0.6219], ["Si", 0.3377, 0.1716, 0.6226], ["Si", 0.5, 0.4983, 0.6208], ["Si", 0.6649, 0.8316, 0.6212], ["Si", 0.5025, 0.9981, 0.6206], ["Si", 0.6726, 0.3362, 0.6204], ["Si", 0.8384, 0.6689, 0.6213], ["Si", 0.8354, 0.1706, 0.6208], ["C", 0.1681, 0.6698, 0.6082], ["C", 0.3355, 0.0024, 0.6085], ["C", 0.1693, 0.1686, 0.6079], ["C", 0.3335, 0.4986, 0.6065], ["C", 0.4987, 0.8303, 0.6068], ["C", 0.5034, 0.3336, 0.6071], ["C", 0.6695, 0.6673, 0.6078], ["C", 0.8327, 0.0011, 0.6079], ["C", 0.6679, 0.1668, 0.6068], ["C", 0.8369, 0.5035, 0.6062], ["C", 0.0021, 0.8393, 0.6082], ["C", 0.001, 0.3344, 0.6058], ["Si", 0.167, 0.6674, 0.5647], ["Si", 0.3335, 0.0004, 0.5648], ["Si", 0.1673, 0.1669, 0.5646], ["Si", 0.333, 0.4995, 0.5641], ["Si", 0.4993, 0.8321, 0.5642], ["Si", 0.5004, 0.333, 0.5643], ["Si", 0.6673, 0.6668, 0.5645], ["Si", 0.8332, 0.0001, 0.5645], ["Si", 0.667, 0.1666, 0.5641], ["Si", 0.834, 0.5008, 0.5639], ["Si", 0.0004, 0.8348, 0.5648], ["Si", 0.0001, 0.3334, 0.5637], ["C", 0.1667, 0.5, 0.55], ["C", 0.3333, 0.8333, 0.55], ["C", 0.1667, 1.0, 0.55], ["C", 0.3333, 0.3333, 0.55], ["C", 0.5, 0.6667, 0.55], ["C", 0.5, 0.1667, 0.55], ["C", 0.6667, 0.5, 0.55], ["C", 0.8333, 0.8333, 0.55], ["C", 0.6667, 1.0, 0.55], ["C", 0.8333, 0.3333, 0.55], ["C", 0.0, 0.6667, 0.55], ["C", 0.0, 0.1667, 0.55], ["Si", 0.1667, 0.5, 0.5071], ["Si", 0.3333, 0.8333, 0.5071], ["Si", 0.1667, 1.0, 0.5071], ["Si", 0.3333, 0.3333, 0.5071], ["Si", 0.5, 0.6667, 0.5071], ["Si", 0.5, 0.1667, 0.5071], ["Si", 0.6667, 0.5, 0.5071], ["Si", 0.8333, 0.8333, 0.5071], ["Si", 0.6667, 1.0, 0.5071], ["Si", 0.8333, 0.3333, 0.5071], ["Si", 0.0, 0.6667, 0.5071], ["Si", 0.0, 0.1667, 0.5071], ["C", 0.1667, 0.6667, 0.4928], ["C", 0.3333, 0.0, 0.4928], ["C", 0.1667, 0.1667, 0.4928], ["C", 0.3333, 0.5, 0.4928], ["C", 0.5, 0.8333, 0.4928], ["C", 0.5, 0.3333, 0.4928], ["C", 0.6667, 0.6667, 0.4928], ["C", 0.8333, 0.0, 0.4928], ["C", 0.6667, 0.1667, 0.4928], ["C", 0.8333, 0.5, 0.4928], ["C", 0.0, 0.8333, 0.4928], ["C", 0.0, 0.3333, 0.4928], ["Si", 0.1667, 0.6667, 0.45], ["Si", 0.3333, 0.0, 0.45], ["Si", 0.1667, 0.1667, 0.45], ["Si", 0.3333, 0.5, 0.45], ["Si", 0.5, 0.8333, 0.45], ["Si", 0.5, 0.3333, 0.45], ["Si", 0.6667, 0.6667, 0.45], ["Si", 0.8333, 0.0, 0.45], ["Si", 0.6667, 0.1667, 0.45], ["Si", 0.8333, 0.5, 0.45], ["Si", 0.0, 0.8333, 0.45], ["Si", 0.0, 0.3333, 0.45], ["C", 1.0, 0.5, 0.4359], ["C", 0.1667, 0.8333, 0.4359], ["C", 0.0, 0.0, 0.4359], ["C", 0.1667, 0.3333, 0.4359], ["C", 0.3333, 0.6667, 0.4359], ["C", 0.3333, 0.1667, 0.4359], ["C", 0.5, 0.5, 0.4359], ["C", 0.6667, 0.8333, 0.4359], ["C", 0.5, 1.0, 0.4359], ["C", 0.6667, 0.3333, 0.4359], ["C", 0.8333, 0.6667, 0.4359], ["C", 0.8333, 0.1667, 0.4359], ["Si", 1.0, 0.5, 0.3929], ["Si", 0.1667, 0.8333, 0.3929], ["Si", 0.0, 0.0, 0.3929], ["Si", 0.1667, 0.3333, 0.3929], ["Si", 0.3333, 0.6667, 0.3929], ["Si", 0.3333, 0.1667, 0.3929], ["Si", 0.5, 0.5, 0.3929], ["Si", 0.6667, 0.8333, 0.3929], ["Si", 0.5, 1.0, 0.3929], ["Si", 0.6667, 0.3333, 0.3929], ["Si", 0.8333, 0.6667, 0.3929], ["Si", 0.8333, 0.1667, 0.3929], ["C", 0.1667, 0.6667, 0.3786], ["C", 0.3333, 0.0, 0.3786], ["C", 0.1667, 0.1667, 0.3786], ["C", 0.3333, 0.5, 0.3786], ["C", 0.5, 0.8333, 0.3786], ["C", 0.5, 0.3333, 0.3786], ["C", 0.6667, 0.6667, 0.3786], ["C", 0.8333, 0.0, 0.3786], ["C", 0.6667, 0.1667, 0.3786], ["C", 0.8333, 0.5, 0.3786], ["C", 0.0, 0.8333, 0.3786], ["C", 0.0, 0.3333, 0.3786], ["H", 0.1667, 0.6667, 0.3544], ["H", 0.3333, 0.0, 0.3544], ["H", 0.1667, 0.1667, 0.3544], ["H", 0.3333, 0.5, 0.3544], ["H", 0.5, 0.8333, 0.3544], ["H", 0.5, 0.3333, 0.3544], ["H", 0.6667, 0.6667, 0.3544], ["H", 0.8333, 0.0, 0.3544], ["H", 0.6667, 0.1667, 0.3544], ["H", 0.8333, 0.5, 0.3544], ["H", 0.0, 0.8333, 0.3544], ["H", 0.0, 0.3333, 0.3544], ["Si", 0.0015, 0.498, 0.0022], ["Si", 0.1665, 0.8331, 0.0012], ["Si", 0.9962, 0.9958, 0.9977], ["Si", 0.1529, 0.3194, 0.9974], ["Si", 0.3297, 0.6686, 0.9982], ["Si", 0.3295, 0.1597, 0.9986], ["Si", 0.5045, 0.5001, 0.9983], ["Si", 0.6635, 0.8312, 0.0002], ["Si", 0.5022, 0.0019, 0.001], ["Si", 0.6619, 0.3312, 0.0009], ["Si", 0.8346, 0.6688, 0.0006], ["Si", 0.8288, 0.1714, 0.0016], ["C", 0.1657, 0.6667, 0.0151], ["C", 0.3336, 0.9985, 0.0147], ["C", 0.1635, 0.1615, 0.0127], ["C", 0.3295, 0.496, 0.0092], ["C", 0.4976, 0.8316, 0.0138], ["C", 0.4948, 0.331, 0.0135], ["C", 0.6658, 0.6658, 0.0148], ["C", 0.8316, 0.0011, 0.0126], ["C", 0.6634, 0.1674, 0.0161], ["C", 0.8321, 0.4992, 0.0134], ["C", 0.9998, 0.8341, 0.0142], ["C", 0.999, 0.3315, 0.0158], ["Si", 0.167, 0.667, 0.0574], ["Si", 0.3335, 0.9999, 0.0571], ["Si", 0.1659, 0.1656, 0.0562], ["Si", 0.3324, 0.4989, 0.0554], ["Si", 0.4991, 0.8327, 0.0568], ["Si", 0.4984, 0.3327, 0.0566], ["Si", 0.6662, 0.6662, 0.0571], ["Si", 0.8334, 0.0003, 0.0564], ["Si", 0.6659, 0.1668, 0.0579], ["Si", 0.8329, 0.4998, 0.0569], ["Si", 0.0001, 0.834, 0.057], ["Si", 0.0002, 0.3328, 0.0576], ["C", 0.1667, 0.5, 0.0712], ["C", 0.3333, 0.8333, 0.0712], ["C", 0.1667, 1.0, 0.0712], ["C", 0.3333, 0.3333, 0.0712], ["C", 0.5, 0.6667, 0.0712], ["C", 0.5, 0.1667, 0.0712], ["C", 0.6667, 0.5, 0.0712], ["C", 0.8333, 0.8333, 0.0712], ["C", 0.6667, 1.0, 0.0712], ["C", 0.8333, 0.3333, 0.0712], ["C", 0.0, 0.6667, 0.0712], ["C", 0.0, 0.1667, 0.0712], ["Si", 0.1667, 0.5, 0.1142], ["Si", 0.3333, 0.8333, 0.1142], ["Si", 0.1667, 1.0, 0.1142], ["Si", 0.3333, 0.3333, 0.1142], ["Si", 0.5, 0.6667, 0.1142], ["Si", 0.5, 0.1667, 0.1142], ["Si", 0.6667, 0.5, 0.1142], ["Si", 0.8333, 0.8333, 0.1142], ["Si", 0.6667, 1.0, 0.1142], ["Si", 0.8333, 0.3333, 0.1142], ["Si", 0.0, 0.6667, 0.1142], ["Si", 0.0, 0.1667, 0.1142], ["C", 0.1667, 0.6667, 0.1285], ["C", 0.3333, 0.0, 0.1285], ["C", 0.1667, 0.1667, 0.1285], ["C", 0.3333, 0.5, 0.1285], ["C", 0.5, 0.8333, 0.1285], ["C", 0.5, 0.3333, 0.1285], ["C", 0.6667, 0.6667, 0.1285], ["C", 0.8333, 0.0, 0.1285], ["C", 0.6667, 0.1667, 0.1285], ["C", 0.8333, 0.5, 0.1285], ["C", 0.0, 0.8333, 0.1285], ["C", 0.0, 0.3333, 0.1285], ["Si", 0.1667, 0.6667, 0.1713], ["Si", 0.3333, 0.0, 0.1713], ["Si", 0.1667, 0.1667, 0.1713], ["Si", 0.3333, 0.5, 0.1713], ["Si", 0.5, 0.8333, 0.1713], ["Si", 0.5, 0.3333, 0.1713], ["Si", 0.6667, 0.6667, 0.1713], ["Si", 0.8333, 0.0, 0.1713], ["Si", 0.6667, 0.1667, 0.1713], ["Si", 0.8333, 0.5, 0.1713], ["Si", 0.0, 0.8333, 0.1713], ["Si", 0.0, 0.3333, 0.1713], ["C", 1.0, 0.5, 0.1854], ["C", 0.1667, 0.8333, 0.1854], ["C", 0.0, 0.0, 0.1854], ["C", 0.1667, 0.3333, 0.1854], ["C", 0.3333, 0.6667, 0.1854], ["C", 0.3333, 0.1667, 0.1854], ["C", 0.5, 0.5, 0.1854], ["C", 0.6667, 0.8333, 0.1854], ["C", 0.5, 1.0, 0.1854], ["C", 0.6667, 0.3333, 0.1854], ["C", 0.8333, 0.6667, 0.1854], ["C", 0.8333, 0.1667, 0.1854], ["Si", 1.0, 0.5, 0.2283], ["Si", 0.1667, 0.8333, 0.2283], ["Si", 0.0, 0.0, 0.2283], ["Si", 0.1667, 0.3333, 0.2283], ["Si", 0.3333, 0.6667, 0.2283], ["Si", 0.3333, 0.1667, 0.2283], ["Si", 0.5, 0.5, 0.2283], ["Si", 0.6667, 0.8333, 0.2283], ["Si", 0.5, 1.0, 0.2283], ["Si", 0.6667, 0.3333, 0.2283], ["Si", 0.8333, 0.6667, 0.2283], ["Si", 0.8333, 0.1667, 0.2283], ["C", 0.1667, 0.6667, 0.2426], ["C", 0.3333, 0.0, 0.2426], ["C", 0.1667, 0.1667, 0.2426], ["C", 0.3333, 0.5, 0.2426], ["C", 0.5, 0.8333, 0.2426], ["C", 0.5, 0.3333, 0.2426], ["C", 0.6667, 0.6667, 0.2426], ["C", 0.8333, 0.0, 0.2426], ["C", 0.6667, 0.1667, 0.2426], ["C", 0.8333, 0.5, 0.2426], ["C", 0.0, 0.8333, 0.2426], ["C", 0.0, 0.3333, 0.2426], ["H", 0.1667, 0.6667, 0.2669], ["H", 0.3333, 0.0, 0.2669], ["H", 0.1667, 0.1667, 0.2669], ["H", 0.3333, 0.5, 0.2669], ["H", 0.5, 0.8333, 0.2669], ["H", 0.5, 0.3333, 0.2669], ["H", 0.6667, 0.6667, 0.2669], ["H", 0.8333, 0.0, 0.2669], ["H", 0.6667, 0.1667, 0.2669], ["H", 0.8333, 0.5, 0.2669], ["H", 0.0, 0.8333, 0.2669], ["H", 0.0, 0.3333, 0.2669], ["Be", 0.0648, 0.9731, 0.8864], ["Be", 0.1842, 0.0397, 0.741], ["O", 0.9849, 0.1853, 0.7107], ["O", 0.1642, 0.4988, 0.7998], ["O", 0.8341, 0.6861, 0.9636], ["O", 0.5452, 0.4126, 0.8488], ["O", 0.3962, 0.3352, 0.7136], ["Be", 0.3364, 0.0264, 0.8836], ["Be", 0.6037, 0.9339, 0.674], ["Be", 0.6788, 0.2571, 0.7257], ["O", 0.8739, 0.0143, 0.8082], ["O", 0.5498, 0.814, 0.9099], ["Be", 0.4302, 0.8064, 0.7179], ["O", 0.094, 0.2748, 0.9616], ["O", 0.1796, 0.0723, 0.706], ["Be", 0.1649, 0.7567, 0.7331], ["Be", 0.3814, 0.0793, 0.7918], ["O", 0.3528, 0.1162, 0.7529], ["O", 0.9934, 0.6589, 0.8492], ["Be", 0.0863, 0.44, 0.8317], ["Be", 0.0764, 0.2169, 0.7414], ["Be", 0.9119, 0.5314, 0.8227], ["O", 0.0762, 0.1213, 0.902], ["O", 0.9898, 0.2418, 0.7708], ["O", 0.3134, 0.6872, 0.9613], ["Be", 0.8713, 0.2301, 0.7214], ["Be", 0.9819, 0.3314, 0.9516], ["O", 0.9573, 0.8284, 0.8069], ["O", 0.8519, 0.358, 0.7066], ["O", 0.1932, 0.9824, 0.8669], ["O", 0.1094, 0.8643, 0.7509], ["Be", 0.3899, 0.3677, 0.8353], ["Be", 0.484, 0.8726, 0.7925], ["Be", 0.8903, 0.3356, 0.8648], ["O", 0.1712, 0.4487, 0.8592], ["O", 0.0261, 0.6698, 0.7092], ["O", 0.9152, 0.3768, 0.8299], ["O", 0.4272, 0.963, 0.7788], ["Be", 0.3384, 0.5701, 0.8015], ["O", 0.53, 0.1869, 0.706], ["Be", 0.0184, 0.7489, 0.6792], ["O", 0.5865, 0.9089, 0.7078], ["Be", 0.9961, 0.1928, 0.6739], ["O", 0.8482, 0.19, 0.6587], ["O", 0.2589, 0.2294, 0.8453], ["Be", 0.664, 0.1791, 0.9509], ["Be", 0.3898, 0.4328, 0.7398], ["O", 0.3015, 0.9376, 0.9149], ["O", 0.5082, 0.9866, 0.6577], ["O", 0.6332, 0.368, 0.7447], ["Mg", 0.3688, 0.0139, 0.6838], ["O", 0.1766, 0.6344, 0.7509], ["O", 0.6987, 0.3453, 0.6571], ["Be", 0.0911, 0.9363, 0.784], ["Be", 0.0476, 0.7649, 0.823], ["O", 0.4844, 0.1525, 0.8719], ["O", 0.4951, 0.2192, 0.8096], ["Be", 0.481, 0.6889, 0.8883], ["Be", 0.9785, 0.1011, 0.7826], ["O", 0.6562, 0.8097, 0.9635], ["O", 0.0267, 0.4958, 0.9654], ["O", 0.1622, 0.8466, 0.6604], ["Be", 0.6891, 0.5923, 0.8373], ["Be", 0.5698, 0.788, 0.8346], ["O", 0.7497, 0.6217, 0.8725], ["O", 0.8609, 0.6754, 0.6587], ["O", 0.0204, 0.6427, 0.7966], ["O", 0.441, 0.7161, 0.8557], ["Be", 0.1282, 0.3811, 0.7751], ["Mg", 0.5722, 0.3889, 0.6837], ["O", 0.7294, 0.1439, 0.7389], ["Be", 0.2745, 0.9884, 0.9475], ["O", 0.6698, 0.1788, 0.9158], ["O", 0.0818, 0.0766, 0.7624], ["Be", 0.2236, 0.075, 0.8379], ["Be", 0.5775, 0.3932, 0.9441], ["Be", 0.8742, 0.6682, 0.7877], ["O", 0.3228, 0.1361, 0.9618], ["Be", 0.5247, 0.6928, 0.7586], ["O", 0.3296, 0.8743, 0.7205], ["O", 0.1461, 0.3332, 0.6585], ["O", 0.8539, 0.1724, 0.8698], ["O", 0.6459, 0.3176, 0.9635], ["Be", 0.0036, 0.5125, 0.7045], ["Mg", 0.2068, 0.3102, 0.8825], ["O", 0.8667, 0.4437, 0.8839], ["O", 0.4977, 0.4908, 0.6572], ["O", 0.525, 0.0209, 0.964], ["O", 0.7621, 0.7696, 0.9205], ["Be", 0.5547, 0.4704, 0.8838], ["Mg", 0.6007, 0.4008, 0.7867], ["Be", 0.1532, 0.6376, 0.9497], ["Be", 0.6745, 0.5553, 0.7391], ["O", 0.9978, 0.483, 0.6576], ["O", 0.111, 0.6414, 0.916], ["Mg", 0.5053, 0.639, 0.6846], ["Be", 0.8312, 0.774, 0.8891], ["O", 0.5303, 0.5374, 0.7587], ["O", 0.3862, 0.4941, 0.8223], ["Mg", 0.4342, 0.8627, 0.9341], ["Be", 0.4721, 0.2469, 0.7319], ["Be", 0.8366, 0.3379, 0.6702], ["Be", 0.6993, 0.8771, 0.9266], ["O", 0.9314, 0.8334, 0.7026], ["Be", 0.6828, 0.679, 0.951], ["O", 0.4258, 0.5143, 0.8857], ["Be", 0.5885, 0.2429, 0.8992], ["O", 0.6119, 0.9342, 0.8163], ["O", 0.0092, 0.8314, 0.9093], ["O", 0.1388, 0.4956, 0.7038], ["O", 0.8327, 0.0432, 0.9196], ["O", 0.6631, 0.5941, 0.7042], ["O", 0.8213, 0.2078, 0.9657], ["O", 0.2307, 0.3948, 0.749], ["O", 0.9879, 0.9796, 0.9596], ["O", 0.5501, 0.5116, 0.961], ["O", 0.222, 0.0001, 0.8072], ["Be", 0.7945, 0.7063, 0.6877], ["Be", 0.9924, 0.4823, 0.907], ["Be", 0.8732, 0.5815, 0.8721], ["Be", 0.9562, 0.7577, 0.7329], ["O", 0.9013, 0.9211, 0.8671], ["Be", 0.8653, 0.8789, 0.8297], ["Be", 0.1257, 0.6073, 0.7822], ["O", 0.9713, 0.3343, 0.9169], ["Be", 0.379, 0.9837, 0.7481], ["O", 0.7657, 0.5414, 0.8117], ["Be", 0.7148, 0.8923, 0.7953], ["Be", 0.0025, 0.1055, 0.936], ["Be", 0.2926, 0.2141, 0.6909], ["Be", 0.0298, 0.9871, 0.6909], ["Be", 0.9085, 0.0615, 0.8863], ["Be", 0.9178, 0.8222, 0.94], ["O", 0.4131, 0.655, 0.725], ["Mg", 0.7881, 0.1267, 0.827], ["Be", 0.6744, 0.9796, 0.7374], ["O", 0.6678, 0.8653, 0.7609], ["O", 0.1742, 0.8358, 0.9637], ["O", 0.431, 0.7097, 0.7858], ["Be", 0.8168, 0.183, 0.9086], ["O", 0.6924, 0.7509, 0.8257], ["O", 0.3208, 0.6337, 0.6588], ["O", 0.5693, 0.3742, 0.9098], ["Be", 0.2394, 0.552, 0.7312], ["Be", 0.1687, 0.4925, 0.6706], ["O", 0.6492, 0.8281, 0.6587], ["Be", 0.5103, 0.2499, 0.8437], ["O", 0.8276, 0.6605, 0.7543], ["Be", 0.1347, 0.7954, 0.9112], ["Be", 0.3464, 0.5452, 0.8545], ["O", 0.3481, 0.1798, 0.6601], ["O", 0.9994, 0.0402, 0.6601]]}, "definitions": "The barrier for holes is the channel's valence edge less the insulator's, and that for electrons is the insulator's conduction edge less the channel's. By our own rule, the glass's valence edge passes over one filled level for every 20 anions, which in oxides usually puts it 0.2 to 0.7 eV under the highest, and with nitrogen can put it further. Its conduction edge passes over up to as many empty levels that are spread over fewer than ten atoms.", "run_times": ["r²SCAN and HSE06 on the channel's crystal (8 atoms): 8 s on 16 vCPUs (Intel Xeon).", "melt, quench and vibrations of the glass with PET-MAD, 6 runs (150 atoms): 2,165 to 2,335 s each on 4 vCPUs (Intel Xeon).", "r²SCAN relaxation of the glass in the DFT code, 6 runs (150 atoms): 106 to 310 s each on 16 vCPUs (AMD EPYC, Intel Xeon).", "levels of the glass in the DFT code, once with HSE06 and twice with dielectric-dependent PBE0, 6 runs (150 atoms): 158 to 509 s each on 16 vCPUs (AMD EPYC, Intel Xeon).", "melt and quench of the insulator on the channel with PET-MAD, 10 runs (320 atoms): 1,686 to 2,667 s each on 16 vCPUs (AMD EPYC).", "r²SCAN relaxation of the stack in the DFT code, 10 runs (416 atoms): 156 to 467 s each on 16 vCPUs (AMD EPYC, Intel Xeon)."]}